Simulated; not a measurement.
{"material": "amorphous SiO₂/largely crystalline HfO₂ with an oxide layer of 75% Sr and 25% Ga", "family": "dipole layers between amorphous silica and largely crystalline hafnia", "design": {"dopant": "Sr", "codopant": "Ga", "share": 25}, "added_cations_1e14_per_cm2": {"Ga": 1.81, "Sr": 5.44}, "method": "Learned potentials made this structure. NEP89 quenched the two films, and PET-MAD relaxed them, and then, with every mass set to 25 u, melted the middle of the stack at 5000 K, held it at 3200 K for 4.5 ps, cooled it to 1400 K in 9 ps and then to 100 K, and relaxed it. r²SCAN at 500 eV (PAW, Γ point, dipole correction) then relaxed it for up to 12 steps, towards 0.12 eV/Å. Atoms tagged 0 stayed where the potentials put them, and those tagged 2 moved as one body. The undoped stacks' and crystalline oxides' values were calculated beforehand in the DFT code, with the same PAW files. A threshold shift is the vacuum step of a blank, which is the same stack with a layer of HfO₂, less this stack's.", "check_against_measurements": "This method missed its check: for six elements, differences between mean shifts were 0.32 V off, where 0.25 was allowed and predicting no change gives 0.44. That supports a large change's direction, and not its size. The other quantities are unchecked. No measured shift was compared for Ga. Measured with Sr alone, in other stacks: the most negative of five caps of unknown dose (Kirsch et al., Applied Physics Letters, 2008), whose shifts were 0.25 to 0.6 V in size (Sivasubramani et al., VLSI Symposium 2007).", "limits": "There is no silicon channel, gate metal or fixed charge, and the layer was put at the interface by hand. The potentials have no explicit long-range electrostatics. PET-MAD's energies favour large dipoles more than r²SCAN's do, so it probably exaggerates differences between layers. The slab's free faces can set its gap. The melt's height is fixed by an assumed volume for each oxide, which the added thickness mostly repeats.", "note": "This is one small glass. Its step scatters from glass to glass by 0.6 to 1.2 V, depending on the layer, so only the mean of many is a prediction. A state's shares are as the DFT code divides it among the atoms, and another division would give other shares.", "zero_of_the_shifts": "The blank only adds HfO₂ to HfO₂, which should shift nothing, yet its vacuum step lies 0.26 ± 0.05 V from that of the stack with no layer, for an unknown cause. So the zero of these shifts is unsure by about that much, and those from the blank were mostly more negative than the measured ones.", "threshold_shift_of_all_cells_V": {"mean": -0.777, "standard_error": 0.074, "cells": 128, "mean_from_the_stack_with_no_layer": -0.512}, "r2SCAN": {"vacuum_step_hafnia_less_silica_eV": -0.08, "slab_gap_eV": 3.908, "highest_filled_state_shares": {"Si": 0.0, "O": 0.94, "Hf": 0.03, "Ga": 0.0, "Sr": 0.02}, "lowest_empty_state_shares": {"Si": 0.17, "O": 0.65, "Hf": 0.03, "Ga": 0.02, "Sr": 0.13}, "threshold_shift_V": -1.762, "largest_force_left_eV_per_angstrom": 0.217, "dopants": {"Ga": {"effective_coordination_number": 4.47, "oxygen_bond_angstrom": 1.91, "share_of_its_oxygens_on_Si": 0.25, "share_of_its_oxygens_on_Hf": 0.62}, "Sr": {"effective_coordination_number": 5.15, "oxygen_bond_angstrom": 2.54, "share_of_its_oxygens_on_Si": 0.57, "share_of_its_oxygens_on_Hf": 0.54}}, "Si_O_Si_bridges": 43, "oxygens_on_one_Si": 10, "O_O_bonds": 0}, "structure_from_the_learned_potentials": {"cell_angstrom": [10.5, 10.5, 29.0], "elements": "Si O O O O Si Si O O O Si O Si O O Si Si O Si Si O O O O O O O Si O O Si O O O O O O O Si O Si Si O O Si O Si O O O O Si O O O O Si O O O Si O O Si O O Si O O Si Si Si O O O O Hf O O Hf Hf O O O O O Hf O O O O O Hf O O O Hf O O O O O O Hf O O Hf Hf Hf O O O O O Hf O O Hf Hf Hf O O Hf O O Hf O O O O Hf Hf O O Hf O Hf O Hf Hf O Hf Hf O O Ga Sr O O O O O Sr Sr Sr Sr O O O Ga Sr", "tags": "11111010010010001101010101001101001111001001101010010010000111100101101111211121121112111212112221221111212212122111111222222121212211222212222211111111111111111", "positions_angstrom": [[7.558, 5.478, 11.3], [7.472, 8.807, 12.155], [2.924, 10.176, 11.633], [9.375, 0.176, 11.636], [1.436, 6.856, 12.049], [1.683, 9.349, 5.994], [9.15, 6.997, 9.628], [3.358, 4.165, 8.59], [4.925, 0.256, 5.752], [8.894, 8.507, 10.169], [9.61, 0.079, 6.178], [5.833, 0.377, 8.218], [6.167, 2.76, 15.39], [0.012, 7.313, 8.87], [5.95, 8.423, 5.422], [5.747, 9.278, 8.488], [8.022, 2.648, 10.132], [2.909, 4.627, 12.6], [7.364, 8.308, 6.266], [6.468, 1.356, 12.77], [2.105, 6.207, 7.837], [1.767, 7.959, 14.353], [8.967, 1.576, 6.0], [7.257, 5.008, 12.757], [4.511, 8.769, 7.543], [5.688, 8.991, 10.051], [7.072, 8.589, 7.85], [4.584, 9.181, 5.949], [9.48, 2.632, 10.834], [3.651, 10.272, 14.199], [1.116, 0.447, 8.299], [6.429, 2.748, 13.677], [8.209, 4.13, 6.69], [3.106, 8.949, 5.271], [10.065, 8.519, 12.751], [10.299, 6.262, 14.145], [7.082, 1.782, 11.257], [4.936, 1.012, 12.272], [8.014, 2.541, 6.922], [8.266, 6.064, 8.591], [8.999, 9.112, 11.677], [0.682, 6.831, 7.466], [0.907, 7.991, 6.387], [1.183, 1.648, 11.844], [6.14, 8.236, 11.418], [1.533, 2.036, 8.284], [10.036, 1.628, 12.028], [8.243, 2.182, 8.494], [1.482, 4.993, 10.197], [2.145, 10.183, 7.306], [6.48, 2.259, 6.515], [2.198, 0.87, 10.844], [10.131, 0.107, 7.736], [10.202, 5.732, 6.81], [6.411, 6.668, 11.0], [7.892, 6.78, 6.097], [8.597, 5.654, 7.041], [3.987, 2.076, 7.324], [8.492, 9.428, 5.859], [9.037, 6.076, 10.971], [2.284, 5.615, 11.513], [3.535, 6.138, 10.408], [7.289, 4.142, 10.266], [5.31, 1.259, 6.956], [0.48, 10.253, 5.3], [3.265, 1.908, 10.059], [3.064, 2.584, 8.522], [1.286, 0.006, 9.818], [4.944, 8.679, 12.458], [2.675, 5.5, 9.157], [4.145, 10.109, 12.67], [0.6, 7.376, 13.342], [0.028, 7.845, 18.922], [8.951, 10.366, 18.01], [1.925, 9.276, 21.915], [0.177, 2.582, 19.668], [7.046, 9.464, 18.264], [6.867, 9.3, 16.215], [8.923, 9.276, 21.914], [3.644, 9.27, 18.496], [1.954, 6.731, 19.567], [3.675, 8.95, 23.728], [7.468, 7.88, 19.427], [2.031, 2.775, 17.83], [8.975, 5.388, 17.969], [1.92, 1.304, 21.714], [5.406, 0.112, 15.707], [0.17, 5.478, 20.146], [5.339, 0.245, 17.939], [5.424, 4.025, 21.914], [3.692, 5.417, 19.936], [8.925, 4.028, 21.917], [5.463, 6.763, 19.632], [7.179, 2.65, 19.784], [3.674, 1.258, 23.668], [0.173, 6.51, 23.678], [3.676, 10.389, 22.197], [7.209, 5.36, 20.029], [7.174, 6.508, 23.673], [1.925, 4.028, 21.912], [7.107, 0.141, 19.978], [1.947, 10.472, 18.258], [3.757, 0.162, 20.074], [5.366, 1.616, 19.582], [0.177, 3.698, 23.727], [5.385, 8.161, 18.162], [5.424, 7.804, 23.304], [0.173, 10.391, 22.198], [7.159, 4.053, 18.258], [7.173, 3.699, 23.729], [5.376, 3.008, 18.055], [0.173, 8.952, 23.727], [8.922, 1.305, 21.717], [3.627, 2.678, 19.826], [3.622, 4.168, 18.194], [1.711, 5.275, 18.222], [0.549, 9.514, 16.241], [8.926, 1.446, 19.53], [9.017, 6.564, 19.597], [8.923, 7.805, 23.304], [8.925, 6.556, 21.72], [3.675, 6.508, 23.676], [5.423, 2.553, 23.303], [5.422, 1.304, 21.717], [0.174, 1.258, 23.67], [1.949, 1.526, 19.568], [7.172, 8.95, 23.728], [3.677, 7.917, 20.029], [5.422, 6.552, 21.72], [0.277, 4.064, 16.066], [8.924, 2.553, 23.303], [1.923, 7.806, 23.308], [6.983, 1.52, 16.045], [5.546, 5.519, 18.077], [0.174, 5.143, 22.205], [5.425, 9.275, 21.912], [3.675, 5.142, 22.202], [7.175, 1.257, 23.674], [0.166, 3.884, 18.02], [7.174, 5.14, 22.202], [1.923, 6.556, 21.723], [1.924, 2.553, 23.3], [7.175, 10.391, 22.2], [3.674, 3.699, 23.728], [4.655, 2.123, 15.419], [2.239, 9.346, 15.457], [2.377, 3.351, 15.008], [6.741, 0.194, 13.836], [2.424, 7.757, 17.849], [6.788, 4.136, 15.964], [3.851, 9.29, 16.35], [9.65, 2.022, 13.522], [5.027, 3.878, 11.748], [8.892, 0.181, 15.335], [0.734, 6.65, 16.383], [4.954, 6.754, 16.122], [0.102, 0.089, 20.039], [8.842, 2.786, 17.922], [3.539, 4.879, 16.305], [0.25, 9.612, 18.251], [8.905, 4.28, 14.425]]}, "structure_after_r2SCAN": {"cell_angstrom": [10.5, 10.5, 29.0], "elements": "Si O O O O Si Si O O O Si O Si O O Si Si O Si Si O O O O O O O Si O O Si O O O O O O O Si O Si Si O O Si O Si O O O O Si O O O O Si O O O Si O O Si O O Si O O Si Si Si O O O O Hf O O Hf Hf O O O O O Hf O O O O O Hf O O O Hf O O O O O O Hf O O Hf Hf Hf O O O O O Hf O O Hf Hf Hf O O Hf O O Hf O O O O Hf Hf O O Hf O Hf O Hf Hf O Hf Hf O O Ga Sr O O O O O Sr Sr Sr Sr O O O Ga Sr", "tags": "11111010010010001101010101001101001111001001101010010010000111100101101111211121121112111212112221221111212212122111111222222121212211222212222211111111111111111", "positions_angstrom": [[7.578, 5.522, 11.425], [7.552, 8.643, 12.132], [3.09, 10.086, 11.364], [9.367, 0.178, 11.569], [1.309, 6.797, 11.862], [1.683, 9.349, 5.994], [9.143, 7.01, 9.627], [3.358, 4.165, 8.59], [4.925, 0.256, 5.752], [8.906, 8.538, 10.117], [9.61, 0.079, 6.178], [5.833, 0.377, 8.218], [6.621, 2.56, 15.19], [0.012, 7.313, 8.87], [5.95, 8.423, 5.422], [5.747, 9.278, 8.488], [8.064, 2.652, 10.12], [2.917, 4.618, 12.542], [7.364, 8.308, 6.266], [6.553, 1.307, 12.578], [2.105, 6.207, 7.837], [2.054, 7.868, 14.035], [8.967, 1.576, 6.0], [7.341, 5.169, 12.933], [4.511, 8.769, 7.543], [5.723, 8.958, 10.052], [7.072, 8.589, 7.85], [4.584, 9.181, 5.949], [9.532, 2.62, 10.806], [3.318, 10.476, 13.932], [1.116, 0.447, 8.299], [6.657, 2.692, 13.456], [8.209, 4.13, 6.69], [3.106, 8.949, 5.271], [10.171, 8.609, 12.706], [10.382, 6.38, 14.111], [7.096, 1.676, 11.048], [4.962, 1.042, 12.242], [8.014, 2.541, 6.922], [8.266, 6.064, 8.591], [9.038, 9.102, 11.642], [0.682, 6.831, 7.466], [0.907, 7.991, 6.387], [1.27, 1.569, 11.769], [6.15, 8.213, 11.438], [1.533, 2.036, 8.284], [10.126, 1.584, 11.949], [8.243, 2.182, 8.494], [1.488, 4.92, 10.151], [2.145, 10.183, 7.306], [6.48, 2.259, 6.515], [2.262, 0.804, 10.756], [10.131, 0.107, 7.736], [10.202, 5.732, 6.81], [6.343, 6.614, 11.064], [7.892, 6.78, 6.097], [8.597, 5.654, 7.041], [3.987, 2.076, 7.324], [8.492, 9.428, 5.859], [9.023, 6.129, 10.992], [2.257, 5.583, 11.467], [3.508, 6.162, 10.392], [7.346, 4.142, 10.423], [5.31, 1.259, 6.956], [0.48, 10.253, 5.3], [3.307, 1.876, 10.008], [3.064, 2.584, 8.522], [1.271, -0.04, 9.789], [4.999, 8.741, 12.499], [2.675, 5.5, 9.157], [4.123, 10.15, 12.583], [0.701, 7.416, 13.233], [0.653, 7.566, 18.585], [9.568, 10.13, 17.692], [2.588, 8.963, 21.502], [0.842, 2.284, 19.309], [7.714, 9.168, 17.918], [7.624, 9.114, 15.864], [9.586, 8.963, 21.5], [4.309, 8.985, 18.034], [2.632, 6.466, 19.164], [4.338, 8.637, 23.315], [8.087, 7.572, 19.062], [2.64, 2.521, 17.45], [9.568, 5.161, 17.553], [2.583, 0.99, 21.3], [6.091, -0.151, 15.461], [0.811, 5.112, 19.67], [6.019, -0.057, 17.587], [6.087, 3.712, 21.5], [4.342, 5.141, 19.558], [9.588, 3.715, 21.504], [6.105, 6.503, 19.223], [7.841, 2.347, 19.433], [4.336, 0.944, 23.255], [0.836, 6.196, 23.265], [4.338, 10.076, 21.784], [7.872, 5.061, 19.637], [7.837, 6.195, 23.26], [2.588, 3.715, 21.499], [7.746, -0.16, 19.606], [2.63, 10.237, 17.8], [4.408, -0.143, 19.649], [6.022, 1.314, 19.212], [0.839, 3.385, 23.314], [6.042, 7.86, 17.684], [6.086, 7.491, 22.89], [0.836, 10.078, 21.785], [7.821, 3.769, 17.944], [7.835, 3.385, 23.316], [6.06, 2.702, 17.694], [0.836, 8.639, 23.314], [9.584, 0.991, 21.304], [4.28, 2.396, 19.411], [4.308, 3.888, 17.815], [2.449, 5.039, 17.798], [1.03, 9.301, 15.997], [9.582, 1.178, 19.154], [9.66, 6.288, 19.207], [9.586, 7.491, 22.891], [9.588, 6.242, 21.306], [4.338, 6.195, 23.262], [6.086, 2.24, 22.89], [6.084, 0.99, 21.304], [0.836, 0.945, 23.257], [2.616, 1.232, 19.163], [7.835, 8.636, 23.315], [4.345, 7.645, 19.587], [6.084, 6.238, 21.307], [0.883, 3.892, 15.775], [9.587, 2.24, 22.89], [2.586, 7.492, 22.894], [7.598, 1.372, 15.699], [6.159, 5.208, 17.735], [0.837, 4.83, 21.791], [6.088, 8.962, 21.498], [4.338, 4.829, 21.789], [7.837, 0.944, 23.261], [0.827, 3.678, 17.754], [7.837, 4.827, 21.789], [2.585, 6.242, 21.31], [2.587, 2.24, 22.886], [7.838, 10.078, 21.787], [4.336, 3.386, 23.314], [5.187, 1.761, 15.286], [2.684, 9.201, 15.188], [2.849, 2.78, 14.915], [6.948, 0.1, 13.528], [2.987, 7.576, 17.463], [7.299, 3.947, 15.702], [4.454, 9.097, 15.809], [9.844, 1.974, 13.454], [5.05, 3.92, 11.786], [9.518, 0.032, 15.09], [1.347, 6.399, 16.036], [5.921, 6.152, 15.577], [0.802, -0.211, 19.628], [9.518, 2.552, 17.577], [4.305, 4.43, 15.866], [0.904, 9.341, 17.918], [9.383, 4.213, 14.366]]}, "run_times": ["melt and quench of 2 cells with the learned potential PET-MAD, 64 runs (161 atoms): 2,079 to 7,228 s each on 4 vCPUs (AMD EPYC, Intel Xeon).", "r²SCAN relaxation, 128 runs (161 atoms): 100 to 903 s each on 16 vCPUs (AMD EPYC, Intel Xeon).", "HSE06 single point, 4 runs (161 atoms): 386 to 603 s each on 16 vCPUs (AMD EPYC)."]}